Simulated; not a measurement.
{"formula": "BaZn2As2", "space_group": "Pnma", "property": "point defect", "of": {"defect": "K on Ba's site"}, "method": {"name": "DD-RSH-CAM supercell at one k-point, with the atoms held where r²SCAN left them after a search in PBEsol, and corrected for its size", "program": "VASP 6.6.1, with our DFT code for the band gap and the permittivities, and pydefect 0.10.1 for the correction", "known_error": "Four deep acceptors' levels were 0.4 to 1.2 eV deeper than measured."}, "notes": ["Those differ slightly, which adds to the error of any difference between the runs, and can by itself fail a check.", "Charges from +1 to −1 were calculated, in a supercell of 60 atoms whose images lie 10.0 Å apart. There, at one mean-value k-point, away from Γ, VASP relaxed eight defect structures with PBEsol, and then, with r²SCAN, the best at each charge that the defect held. A relaxation stops, often at its first step in the second functional, once it is predicted to gain under 4 meV more in the first or 8 meV in the second, and that gain is counted. One that runs out of steps may have up to 50 meV left. The size correction (after Kumagai and Oba) uses a static permittivity of 19 to 24 by axis, from our DFT code's perturbation theory with r²SCAN. That functional gives this crystal a direct gap of only 0.54 eV, so the permittivity is a rough one, from a coarse k-mesh that avoids the points of high symmetry.", "Only the nearest neighbours are listed, so longer bonds may be left out.", "A shallow level's depth isn't the hybrid's own, since the model takes its mass and permittivity from the study in r²SCAN."], "caution": "Some of these results are doubtful; see the notes after them.", "values": {"host_band_gap_eV": 0.75, "stable_charges": [0, -1], "transition_levels": [{"charges": "0/-1", "above_valence_band_eV": 0.0, "below_conduction_band_eV": 0.75, "kind": "shallow acceptor"}]}, "structure": {"cell": {"a": 10.032, "b": 4.246, "c": 10.874}, "sites": [["Ba", "4c", 0.247, 0.25, 0.3262], ["Zn", "4c", 0.048, 0.25, 0.6172], ["Zn", "4c", 0.099, 0.25, 0.0505], ["As", "4c", 0.3504, 0.25, 0.0399], ["As", "4c", 0.4788, 0.25, 0.6595]], "relaxed_in": "r²SCAN", "starting_structure": "a measured one from the Crystallography Open Database"}, "ground_state": {"method": "r²SCAN", "program": "our DFT code", "energy_above_hull_meV_per_atom": 0, "magnetic_order": "none"}, "notes_on_the_results": {"notes": ["VASP then ran DD-RSH-CAM on two of the defect's structures and on the perfect cell, with the atoms held. Those are the states that were stable in r²SCAN or might become so, and the hybrid hasn't tested any other charge. The valence-band top is the perfect cell's highest level, moved by r²SCAN's step from its k-point to the true top, and the gap of 0.8 eV is DD-RSH-CAM's by our DFT code. DD-RSH-CAM's share of exact exchange falls from 100% at short range to 8% at long range, which is the inverse of the crystal's electronic permittivity, and is half way between at 0.4 Å.", "As the Fermi level rises through the gap, the defect's charge goes from 0 to −1. (0/−1) is shallow: no deeper state of its hole was found, and a hydrogen-like model with a calculated band mass of 0.32 free-electron masses binds it by under 0.01 eV. No positive state was found to be stable in the gap.", "Counting from the valence-band top, the study from r²SCAN's energies, in HSE06's gap of 0.8 eV, has (0/−1) shallow, under 0.01 eV from the valence-band top by a hydrogen-like model.", "At a charge of −1, it has 9 Zn at 3.28 to 3.75 Å, 7 As at 3.29 to 3.62 Å and 2 Ba at 4.19 Å, where Ba had 7 As at 3.28 to 3.60 Å, 9 Zn at 3.35 to 3.78 Å and 2 Ba at 4.25 Å.", "In DD-RSH-CAM some of the charge is in a band at a charge of 0, so that state is left out.", "These further numbers aren't settled. A state at a charge of 0 isn't counted, since some of the charge is in a band. If it is counted, then by DD-RSH-CAM's own states, at 0 and −1, (0/−1) lies 0.08 eV inside the valence band. The energy of so spread a hole depends on the cell. At its one k-point, the perfect crystal's highest filled level lies 0.26 eV below the valence-band top, and the hole gains up to 0.13 eV by exchange with itself.", "The remaining notes are on the crystal's structure and ground state.", "Learned potentials relaxed some other structures of this formula and put them higher, and DFT didn't calculate them, so one may still be lower.", "At its size, the gap in r²SCAN is typically 20 to 40% too narrow, by our tests, and can be under half the real one."]}, "run_times": {"this_property": ["Our DFT code, r²SCAN DFPT permittivity and Born charges with their ground state (20 atoms, 84 k-points, further k-points of its own for the field's response): 9.5 min on 16 vCPUs (Intel Xeon).", "Our DFT code, RPA@r²SCAN dielectric matrix at one q-point with its ground state (20 atoms, 2 k-points, 1,932 empty bands, 150 eV screening cutoff): 1.8 min on 16 vCPUs (AMD EPYC).", "Our DFT code, DD-RSH-CAM single point (20 atoms, 32 k-points): 2.1 min on 32 vCPUs (Intel Xeon).", "Our DFT code, r²SCAN single point (20 atoms, 24 k-points): 17 s on 4 vCPUs (Intel Xeon 6975P-C).", "Our DFT code, HSE06 single point (20 atoms, 32 k-points): 1.8 min on 32 vCPUs (AMD EPYC).", "Our DFT code, r²SCAN single point with band energies (20 atoms, 63 k-points, bands at 4 k-points): 18 s on 4 vCPUs (AMD EPYC 9R45).", "Our DFT code, r²SCAN DFPT permittivity and Born charges with their ground state (20 atoms, 20 k-points): 46 s on one H100 GPU.", "Our DFT code, r²SCAN DFPT Γ-point phonons with their ground state (20 atoms, 20 k-points): 24 min on 16 vCPUs (AMD EPYC).", "pydefect, finite-size charge corrections, 8 runs: 2 to 4 s each on 4 vCPUs, summing to 22 s.", "Its runs, timed or not, include those on the perfect crystal, and the semilocal search for the defect's structures."]}}